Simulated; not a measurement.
{"formula": "Sc2Zr4Ge3C3", "space_group": "C2/c", "property": "Bader charges", "method": {"name": "r²SCAN, with Bader's analysis of the density", "program": "our DFT code", "known_error": "In our tests on over 100 crystals, our DFT code's and VASP's mean charges of an element differed by 0.01 e in the median, and by about 0.3 e at most, in perchlorates, where our DFT code's match a calculation with all the electrons."}, "notes": ["A Bader charge is not an oxidation state: in a salt it's usually smaller, and in an alloy it also counts how the atoms share the space.", "Our own script averages the atoms' charges, and gives any maximum of the density on a bond between two like atoms of a non-metal or metalloid to those atoms.", "Electrons between the atoms, as in an electride, count as an atom's unless the density has a maximum there."], "values": {"mean_charges_e": {"Sc": 1.62, "Zr": 1.72, "Ge": -1.18, "C": -2.19}, "mean_basin_volumes_Å3": {"Sc": 10.4, "Zr": 13.7, "Ge": 25.7, "C": 15.7}}, "structure": {"cell": {"a": 10.037, "b": 5.81, "c": 14.106, "beta": 103.78}, "sites": [["Sc", "8f", 0.0509, 0.0864, 0.9081], ["Zr", "8f", 0.1157, 0.4164, 0.0913], ["Zr", "8f", 0.2235, 0.4185, 0.4087], ["Ge", "4e", 0, 0.5297, 0.25], ["Ge", "8f", 0.145, 0.0997, 0.2506], ["C", "4c", 0.25, 0.25, 0], ["C", "8f", 0.0849, 0.2556, 0.5005]], "relaxed_in": "r²SCAN", "starting_structure": "a calculated one from the Open Quantum Materials Database"}, "ground_state": {"method": "r²SCAN", "program": "our DFT code", "energy_above_hull_meV_per_atom": 76, "magnetic_order": "none"}, "run_times": {"this_property": ["Our DFT code, r²SCAN single point with Bader charges (24 atoms, 243 k-points): 58 s on 16 vCPUs (Intel Xeon)."]}}